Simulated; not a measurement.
{"material": "amorphous SiO₂/largely crystalline HfO₂ with an oxide layer of 50% Ag and 50% Sn", "family": "dipole layers between amorphous silica and largely crystalline hafnia", "design": {"dopant": "Ag", "codopant": "Sn", "share": 50}, "added_cations_1e14_per_cm2": {"Ag": 3.63, "Sn": 3.63}, "method": "Learned potentials made this structure. NEP89 quenched the two films, and PET-MAD relaxed them, and then, with every mass set to 25 u, melted the middle of the stack at 5000 K, held it at 3200 K for 4.5 ps, cooled it to 1400 K in 9 ps and then to 100 K, and relaxed it. r²SCAN at 500 eV (PAW, Γ point, dipole correction) then relaxed it for up to 12 steps, towards 0.12 eV/Å. Atoms tagged 0 stayed where the potentials put them, and those tagged 2 moved as one body. The undoped stacks' and crystalline oxides' values were calculated beforehand in the DFT code, with the same PAW files. A threshold shift is the vacuum step of a blank, which is the same stack with a layer of HfO₂, less this stack's.", "check_against_measurements": "This method missed its check: for six elements, differences between mean shifts were 0.32 V off, where 0.25 was allowed and predicting no change gives 0.44. That supports a large change's direction, and not its size. The other quantities are unchecked. No measured shift was compared for Ag. No measured shift was compared for Sn.", "limits": "There is no silicon channel, gate metal or fixed charge, and the layer was put at the interface by hand. The potentials have no explicit long-range electrostatics. PET-MAD's energies favour large dipoles more than r²SCAN's do, so it probably exaggerates differences between layers. The slab's free faces can set its gap. The melt's height is fixed by an assumed volume for each oxide, which the added thickness mostly repeats.", "note": "This is one small glass. Its step scatters from glass to glass by 0.6 to 1.2 V, depending on the layer, so only the mean of many is a prediction. A state's shares are as the DFT code divides it among the atoms, and another division would give other shares.", "zero_of_the_shifts": "The blank only adds HfO₂ to HfO₂, which should shift nothing, yet its vacuum step lies 0.26 ± 0.05 V from that of the stack with no layer, for an unknown cause. So the zero of these shifts is unsure by about that much, and those from the blank were mostly more negative than the measured ones.", "threshold_shift_of_all_cells_V": {"mean": -0.548, "standard_error": 0.089, "cells": 108, "mean_from_the_stack_with_no_layer": -0.274}, "r2SCAN": {"vacuum_step_hafnia_less_silica_eV": -1.684, "slab_gap_eV": 2.192, "highest_filled_state_shares": {"Si": 0.01, "O": 0.42, "Hf": 0.02, "Sn": 0.01, "Ag": 0.55}, "lowest_empty_state_shares": {"Si": 0.01, "O": 0.52, "Hf": 0.05, "Sn": 0.28, "Ag": 0.14}, "threshold_shift_V": 0.14, "largest_force_left_eV_per_angstrom": 0.099, "dopants": {"Ag": {"effective_coordination_number": 2.71, "oxygen_bond_angstrom": 2.251, "share_of_its_oxygens_on_Si": 0.5, "share_of_its_oxygens_on_Hf": 0.4}, "Sn": {"effective_coordination_number": 4.88, "oxygen_bond_angstrom": 2.035, "share_of_its_oxygens_on_Si": 0.21, "share_of_its_oxygens_on_Hf": 0.68}}, "Si_O_Si_bridges": 45, "oxygens_on_one_Si": 6, "O_O_bonds": 0}, "structure_from_the_learned_potentials": {"cell_angstrom": [10.5, 10.5, 29.0], "elements": "Si O Si Si Si O O O O Si O O Si O O O O O Si O O Si O O Si Si O Si O Si O O O O Si O O Si O Si O O O Si Si O Si Si Si O Si O O O Si O O O O O O O O Si O O O O O Si O O Hf O Hf O O O O O O Hf O O O Hf Hf O Hf O O Hf Hf Hf O O Hf O Hf O O Hf Hf Hf O Hf O O O Hf O O Hf Hf Hf O O O O O O Hf O O Hf O O O O O O O O O O Hf O O Hf Hf O O O O Sn Ag Sn O O O Sn O O O Ag O Ag Ag O O O Sn", "tags": "000010011100010000011100110110011101101110000110110000111001101111001000221212122212212122222111211121122122221122122121122111222221111112111111111111111111111111", "positions_angstrom": [[8.664, 9.329, 6.291], [10.185, 8.838, 6.23], [7.684, 6.596, 6.144], [7.259, 2.282, 8.57], [7.876, 8.515, 11.605], [2.057, 10.131, 6.212], [5.978, 1.662, 7.776], [2.548, 5.203, 10.82], [3.6, 9.08, 12.649], [2.826, 2.411, 9.125], [9.453, 3.037, 5.297], [3.985, 9.291, 7.687], [4.941, 5.082, 6.317], [10.25, 0.023, 9.817], [10.035, 4.465, 7.546], [1.264, 8.725, 8.276], [8.048, 9.364, 7.811], [1.68, 3.224, 8.343], [7.469, 8.053, 8.61], [3.377, 3.198, 13.149], [3.69, 7.362, 9.829], [2.811, 2.076, 12.172], [6.226, 5.941, 5.801], [8.746, 0.332, 5.681], [5.309, 4.339, 9.203], [3.865, 6.134, 10.916], [8.416, 2.32, 7.455], [9.028, 0.7, 10.706], [4.246, 3.141, 9.253], [5.539, 1.998, 6.23], [4.389, 0.881, 5.96], [0.503, 6.101, 12.304], [0.455, 8.27, 10.935], [7.908, 1.421, 9.782], [3.386, 0.126, 7.001], [2.292, 2.29, 10.636], [0.228, 4.972, 9.889], [2.026, 5.938, 6.165], [8.266, 10.076, 11.578], [3.666, 9.988, 11.296], [6.803, 3.727, 9.131], [6.88, 1.986, 5.308], [7.811, 8.13, 5.543], [4.512, 8.522, 8.988], [0.859, 4.606, 8.46], [9.55, 1.746, 11.835], [0.094, 2.419, 12.866], [1.22, 8.806, 6.654], [1.014, 4.996, 11.283], [4.001, 6.417, 12.511], [9.922, 4.499, 5.917], [8.8, 5.603, 5.522], [1.813, 5.718, 7.766], [5.887, 7.891, 8.47], [0.056, 7.641, 12.391], [0.75, 3.683, 12.13], [6.404, 8.253, 12.117], [4.932, 5.23, 7.921], [3.539, 5.602, 5.699], [2.27, 9.953, 10.461], [1.429, 1.398, 12.93], [0.9, 5.006, 5.401], [4.788, 9.626, 10.177], [0.916, 9.354, 9.804], [8.03, 7.967, 10.091], [8.939, 7.728, 12.541], [4.967, 3.49, 6.006], [1.839, 7.519, 5.912], [0.728, 8.116, 13.776], [8.409, 1.913, 5.884], [7.998, 6.759, 7.758], [3.024, 1.074, 8.245], [6.246, 5.274, 22.177], [7.358, 3.524, 21.886], [4.552, 0.06, 19.54], [10.079, 0.021, 21.689], [3.456, 5.184, 19.738], [7.688, 1.775, 23.7], [8.648, 8.765, 19.921], [4.88, 1.771, 23.652], [10.078, 3.517, 21.685], [3.582, 0.021, 23.276], [5.668, 7.609, 15.138], [2.11, 0.02, 21.884], [7.359, 0.026, 21.887], [10.147, 3.938, 16.103], [0.994, 1.771, 22.166], [5.94, 5.245, 20.045], [0.996, 8.771, 22.168], [2.438, 8.772, 23.698], [2.437, 1.774, 23.692], [8.834, 3.521, 23.274], [0.996, 5.27, 22.167], [9.788, 3.652, 19.575], [0.704, 1.76, 20.001], [8.75, 4.236, 17.662], [6.247, 8.775, 22.175], [1.783, 8.7, 16.2], [2.019, 8.768, 18.243], [8.656, 5.312, 19.954], [4.83, 0.024, 21.693], [4.494, 6.965, 19.569], [2.009, 5.234, 18.193], [8.833, 0.023, 23.276], [7.69, 5.272, 23.703], [1.945, 1.775, 18.328], [10.132, 1.772, 23.645], [4.88, 5.273, 23.651], [2.108, 7.021, 21.885], [6.244, 1.774, 22.176], [3.076, 0.078, 18.013], [10.06, 2.921, 14.296], [3.582, 7.02, 23.277], [3.58, 3.521, 23.276], [9.762, 0.001, 19.656], [10.077, 7.02, 21.685], [4.88, 8.771, 23.648], [8.613, 1.932, 16.523], [2.437, 5.271, 23.697], [0.976, 1.738, 16.329], [5.993, 1.748, 19.974], [8.836, 7.022, 23.276], [7.69, 8.778, 23.702], [0.586, 3.532, 18.043], [4.618, 3.482, 19.527], [5.909, 6.98, 18.11], [4.829, 7.022, 21.692], [10.132, 5.269, 23.642], [4.829, 3.521, 21.693], [2.109, 3.523, 21.88], [10.132, 8.766, 23.644], [9.56, 5.886, 15.443], [6.162, 3.535, 18.062], [3.493, 8.778, 19.736], [3.152, 3.448, 17.937], [7.185, 8.73, 18.46], [0.733, 5.326, 19.916], [7.358, 7.025, 21.892], [7.225, 1.693, 18.141], [9.821, 7.048, 19.559], [3.453, 1.788, 19.817], [5.976, 8.796, 20.038], [5.96, 0.031, 18.017], [0.714, 8.757, 19.98], [0.23, 7.516, 15.736], [2.556, 5.133, 14.173], [9.886, 0.394, 16.412], [1.41, 5.06, 16.155], [5.176, 5.286, 10.494], [0.525, 7.092, 17.884], [4.989, 7.887, 13.392], [9.437, 9.098, 15.763], [0.524, 10.458, 18.09], [8.436, 10.354, 18.016], [1.89, 10.109, 14.408], [3.95, 0.943, 11.936], [7.601, 6.787, 15.193], [2.636, 2.46, 15.106], [3.072, 6.974, 18.04], [8.37, 7.083, 18.06], [8.683, 1.899, 19.526], [7.224, 5.367, 18.429]]}, "structure_after_r2SCAN": {"cell_angstrom": [10.5, 10.5, 29.0], "elements": "Si O Si Si Si O O O O Si O O Si O O O O O Si O O Si O O Si Si O Si O Si O O O O Si O O Si O Si O O O Si Si O Si Si Si O Si O O O Si O O O O O O O O Si O O O O O Si O O Hf O Hf O O O O O O Hf O O O Hf Hf O Hf O O Hf Hf Hf O O Hf O Hf O O Hf Hf Hf O Hf O O O Hf O O Hf Hf Hf O O O O O O Hf O O Hf O O O O O O O O O O Hf O O Hf Hf O O O O Sn Ag Sn O O O Sn O O O Ag O Ag Ag O O O Sn", "tags": "000010011100010000011100110110011101101110000110110000111001101111001000221212122212212122222111211121122122221122122121122111222221111112111111111111111111111111", "positions_angstrom": [[8.664, 9.329, 6.291], [10.185, 8.838, 6.23], [7.684, 6.596, 6.144], [7.259, 2.282, 8.57], [7.876, 8.499, 11.604], [2.057, 10.131, 6.212], [5.978, 1.662, 7.776], [2.576, 5.178, 10.73], [3.566, 9.08, 12.654], [2.84, 2.415, 9.109], [9.453, 3.037, 5.297], [3.985, 9.291, 7.687], [4.941, 5.082, 6.317], [10.24, 0.014, 9.758], [10.035, 4.465, 7.546], [1.264, 8.725, 8.276], [8.048, 9.364, 7.811], [1.68, 3.224, 8.343], [7.469, 8.053, 8.61], [3.452, 3.286, 13.011], [3.678, 7.357, 9.793], [2.856, 2.11, 12.133], [6.226, 5.941, 5.801], [8.746, 0.332, 5.681], [5.325, 4.341, 9.195], [3.875, 6.125, 10.858], [8.416, 2.32, 7.455], [9.032, 0.674, 10.664], [4.259, 3.146, 9.256], [5.539, 1.998, 6.23], [4.389, 0.881, 5.96], [0.605, 6.119, 12.286], [0.393, 8.221, 10.828], [7.884, 1.392, 9.774], [3.386, 0.126, 7.001], [2.312, 2.236, 10.605], [0.214, 5.037, 9.864], [2.026, 5.938, 6.165], [8.329, 10.046, 11.582], [3.64, 9.984, 11.299], [6.818, 3.729, 9.127], [6.88, 1.986, 5.308], [7.811, 8.13, 5.543], [4.512, 8.522, 8.988], [0.859, 4.606, 8.46], [9.597, 1.73, 11.755], [0.117, 2.456, 12.758], [1.22, 8.806, 6.654], [1.049, 5.025, 11.225], [3.984, 6.425, 12.448], [9.922, 4.499, 5.917], [8.8, 5.603, 5.522], [1.813, 5.718, 7.766], [5.887, 7.891, 8.47], [0.042, 7.624, 12.297], [0.793, 3.685, 12.007], [6.404, 8.312, 12.148], [4.932, 5.23, 7.921], [3.539, 5.602, 5.699], [2.23, 9.933, 10.495], [1.472, 1.477, 12.922], [0.9, 5.006, 5.401], [4.763, 9.619, 10.184], [0.901, 9.349, 9.776], [7.999, 7.956, 10.093], [8.927, 7.631, 12.48], [4.967, 3.49, 6.006], [1.839, 7.519, 5.912], [0.698, 8.234, 13.621], [8.409, 1.913, 5.884], [7.998, 6.759, 7.758], [3.024, 1.074, 8.245], [6.31, 5.488, 21.887], [7.422, 3.738, 21.597], [4.622, 0.271, 19.246], [10.144, 0.236, 21.399], [3.517, 5.376, 19.446], [7.753, 1.989, 23.411], [8.712, 8.986, 19.631], [4.944, 1.985, 23.363], [10.142, 3.731, 21.395], [3.646, 0.235, 22.986], [5.63, 7.466, 15.069], [2.174, 0.234, 21.594], [7.424, 0.24, 21.598], [10.172, 4.029, 15.896], [1.059, 1.985, 21.876], [6.0, 5.452, 19.749], [1.06, 8.985, 21.879], [2.502, 8.986, 23.409], [2.501, 1.988, 23.402], [8.898, 3.735, 22.984], [1.06, 5.484, 21.877], [9.82, 3.881, 19.323], [0.768, 1.936, 19.727], [8.773, 4.386, 17.449], [6.311, 8.989, 21.885], [1.808, 8.849, 15.957], [2.081, 8.977, 17.987], [8.695, 5.542, 19.684], [4.894, 0.238, 21.403], [4.55, 7.176, 19.288], [2.056, 5.436, 17.924], [8.898, 0.238, 22.986], [7.755, 5.486, 23.413], [1.998, 1.979, 18.065], [10.196, 1.986, 23.356], [4.945, 5.487, 23.362], [2.173, 7.235, 21.595], [6.308, 1.988, 21.886], [3.136, 0.282, 17.732], [10.011, 3.009, 14.125], [3.647, 7.234, 22.987], [3.644, 3.735, 22.986], [9.822, 0.233, 19.375], [10.141, 7.234, 21.395], [4.944, 8.985, 23.359], [8.742, 2.149, 16.302], [2.501, 5.485, 23.408], [1.024, 1.995, 16.09], [6.063, 1.965, 19.684], [8.9, 7.236, 22.987], [7.754, 8.992, 23.413], [0.639, 3.731, 17.82], [4.679, 3.691, 19.23], [5.971, 7.212, 17.851], [4.893, 7.236, 21.402], [10.196, 5.483, 23.352], [4.893, 3.736, 21.404], [2.173, 3.737, 21.591], [10.196, 8.981, 23.355], [9.583, 5.987, 15.256], [6.207, 3.746, 17.763], [3.559, 8.995, 19.461], [3.212, 3.643, 17.627], [7.26, 8.958, 18.179], [0.783, 5.543, 19.65], [7.422, 7.239, 21.602], [7.294, 1.919, 17.878], [9.868, 7.262, 19.294], [3.52, 2.004, 19.53], [6.041, 9.029, 19.747], [6.026, 0.261, 17.723], [0.779, 8.958, 19.696], [0.218, 7.65, 15.543], [2.654, 5.289, 14.058], [9.972, 0.578, 16.12], [1.447, 5.223, 15.916], [5.21, 5.302, 10.477], [0.574, 7.266, 17.619], [4.952, 7.888, 13.358], [9.443, 9.262, 15.575], [0.584, 10.662, 17.803], [8.497, 10.593, 17.747], [1.844, 10.27, 14.305], [3.952, 0.928, 11.953], [7.582, 6.7, 15.049], [2.912, 2.671, 15.069], [3.119, 7.179, 17.785], [8.431, 7.294, 17.78], [8.741, 2.11, 19.277], [7.272, 5.589, 18.127]]}, "run_times": ["melt and quench of 2 cells with the learned potential PET-MAD, 64 runs (162 atoms): 2,588 to 4,811 s each on 4 vCPUs (AMD EPYC, Intel Xeon).", "r²SCAN relaxation, 127 runs (162 atoms): 123 to 1,212 s each on 16 vCPUs (AMD EPYC, Intel Xeon).", "HSE06 single point, 3 runs (162 atoms): 427 to 565 s each on 16 vCPUs (AMD EPYC)."]}